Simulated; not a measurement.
{"formula": "Mg2GeO4", "space_group": "Imma", "property": "point defect", "of": {"defect": "Mg vacancy", "site": ["Mg", "4e", 0, 0.25, 0.6396]}, "method": {"name": "r²SCAN supercell at one k-point, searched from several starting structures in PBEsol, corrected for its size, and set against HSE06's band edges", "program": "VASP 6.6.1, with our DFT code for the band edges and the permittivity, and pydefect 0.10.1 for the correction"}, "notes": ["Each charge's spin was chosen at a k-point that splits degenerate levels, and in PBEsol unless another came close there, so a higher one may be the true one. Only the nearest neighbours are listed, so longer bonds may be left out.", "The remaining notes are on the crystal's structure and ground state.", "The gap in r²SCAN is typically 20 to 30% too narrow, by our tests."], "caution": "Some of these results are doubtful; see the notes after them.", "values": {"stable_charges": null, "transition_levels": null, "formation_energy_with_fermi_level_at_valence_band_top_eV": null, "formation_energy_with_fermi_level_in_mid_gap_eV": null}, "structure": {"cell": {"a": 5.891, "b": 5.871, "c": 8.355}, "sites": [["Mg", "4c", 0.25, 0.25, 0.25], ["Mg", "4e", 0, 0.25, 0.6396], ["Ge", "4a", 0, 0, 0], ["O", "8h", 0, 0.0141, 0.2208], ["O", "8i", 0.2221, 0.25, 0.0007]], "relaxed_in": "r²SCAN", "starting_structure": "a guess, made by putting other elements into another crystal's structure, and relaxing or resizing it with learned potentials"}, "ground_state": {"method": "r²SCAN", "program": "our DFT code", "energy_above_hull_meV_per_atom": 52, "magnetic_order": "none"}, "notes_on_the_results": {"notes": ["Charges from +4 to −2 were calculated, in a supercell of 84 atoms whose images lie 10.2 Å apart. There, at one mean-value k-point, away from Γ, VASP relaxed 55 defect structures with PBEsol, and then, with r²SCAN, the best at each charge that the defect held. A relaxation stops, often at its first step in the second functional, once it is predicted to gain under 4 meV more in the first or 8 meV in the second, and that gain is counted. One that runs out of steps may have up to 50 meV left. The size correction (after Kumagai and Oba) uses a static permittivity of 7.1 to 12.8 by axis. Of two sites it is on the one that is lowest at a charge of −2, by 1.14 eV in PBEsol. Its other charges were started only there, and on another site its levels may differ.", "The band edges are HSE06's, by our DFT code, 4.9 eV apart. Aligned by the mean electrostatic potential, HSE06's valence-band top lies 0.87 eV below r²SCAN's, and its conduction-band bottom 0.27 eV above r²SCAN's, whose gap is 3.78 eV with the supercell's settings. Unless it is said below, a deep level stays put while those edges move, so its depth changes by that edge's shift.", "The defect's levels aren't settled, since at a charge of 0 a run didn't finish or didn't settle.", "The study goes on without counting those runs of the defect, so none of the numbers below is settled. As the Fermi level rises through the gap, the defect's charge goes from +4 to +2, then −1, then −2. (+4/+2) lies 0.43 eV above the valence-band top and 4.50 eV below the conduction-band bottom. It takes more than one electron at once, but there the charge +3 lies 0.04 eV higher, so near that a negative U isn't shown. (+2/−1) isn't settled: at a charge of 0, a state that holds its hole may be missing. The charge of +2 may not be stable at all, since the state at a charge of 0 may lie lower. (−1/−2) lies 2.11 eV above the valence-band top and 2.82 eV below the conduction-band bottom: its hole traps itself on a single O (one with 2 Ge and 1 Mg neighbours). That comes from the closed shell's own orbital, counted from the band edge, which avoids the self-interaction that spreads such a carrier. This level moves with that edge, so HSE06's shift is no part of its depth.", "At a charge of −2, one Mg atom nearby moves 1.7 Å, to lie between two empty sites, and then has 6 O at 2.08 to 2.12 Å. At a charge of +2, with two unpaired electrons and 70% of the atoms' spin on two O, one O atom nearby moves 2.0 Å, into the empty site, and then has 1 O at 1.28 Å. At a charge of +4, one O atom nearby moves 1.8 Å, into the empty site, and then has 2 O at 1.37 to 1.47 Å, while one other O atom moves 1.8 Å towards the site, and 4 atoms have between them formed 3 O–O bonds of 1.37 to 1.47 Å. At a charge of −1 the defect has the trapped hole. 74% of its orbital is on one O, with 17% in all on two more O nearby. The first O's 2 bonds to Ge, of 1.89 Å, lengthen by 0.09 Å, and its bond to Mg, of 2.04 Å, lengthens by 0.04 Å.", "Formation energy, not settled: 2.57 eV with the Fermi level in mid-gap (1.12 eV at the valence-band top and −2.36 eV at the conduction-band bottom), under the conditions of growth that favour the defect most, with a chemical potential, counted from the element at 0 K, of −4.99 eV for Mg, in equilibrium with O₂ gas at 1000 K and 1 bar, solid MgGeO₃ from the Materials Project and solid Mg₁₄Ge₅O₂₄ from the Materials Project. Under the conditions that favour it least, it costs 1.73 eV more. Where the energy is below zero, the defect would form until it had moved the Fermi level. These energies put the crystal 34 meV per atom above its competing phases of other formulas, so it is taken as level with them, which narrows the chemical potentials' range or fixes them.", "At a charge of −1 the defect can capture an electron from the conduction-band bottom, which frees 2.82 eV. Its luminescence isn't settled, since its levels aren't, so these numbers are only for information. The atoms then move, by 1.7 amu^½ Å in mass-weighted distance, and give 1.28 eV to phonons, so the emission peaks at 1.54 eV. Of that relaxation, 0.46 eV is the correction for the cell's size, mostly for the ions' polarisation beyond it. The motion and its forces are only those within the cell. By the forces that set off that motion, the phonons' mean energy is 69 meV, and so the Huang–Rhys factor is 19. That makes the band 0.70 eV wide at half its height in the cold, and 0.75 eV at 300 K. The two states' parabolas cross 0.47 eV up, which is the classical barrier to capture without light. Any error in HSE06's gap passes into these energies.", "At a charge of 0 at least one starting structure didn't settle, or rearranged the whole cell, and is left out. At a charge of 0 or above, the vacancy's holes can bond the anions around it in many ways. So further starting structures brought those anions together, or moved one towards the empty site. The most promising new structures, if any, were also relaxed in r²SCAN, and count where it finds them clearly lower. A still lower one isn't ruled out.", "These further numbers aren't settled. A state at a charge of 0 isn't counted, since this method can't put a further, loosely held hole on the same footing as the trapped first one. If it is counted, then by r²SCAN's own states, at +4, +3, +2, +1, 0, −1 and −2, without the trapped one, (+1/0) lies 1.39 eV above the valence-band top, (0/−2) lies 1.41 eV above the valence-band top and the metastable (0/−1) lies 1.55 eV above the valence-band top.", "The remaining notes are on the crystal's structure and ground state.", "The crystal lies 52 meV per atom above another structure of this formula, a measured one (COD 9010486) in space group Fd-3m."], "on_the_method": {"known_error": "This sort of defect wasn't checked systematically, but donors' levels deeper than 0.1 eV were 0.4 eV from measured ones on average, and anion vacancies' 0.6 eV; formation energies were 0.5 eV off for Schottky and Frenkel pairs, nearly all in halides, and a like calculation of neutral oxygen vacancies was 0.8 eV off."}}, "run_times": {"this_property": ["Our DFT code, r²SCAN single point (14 atoms, 72 k-points): 4 s on 4 vCPUs (AMD EPYC).", "Our DFT code, HSE06 single point with band energies (14 atoms, 48 k-points, bands at 2 k-points): 36 s on 16 vCPUs (AMD EPYC).", "Our DFT code, r²SCAN single point with band energies (14 atoms, 5×5×5 k-mesh, bands at 4 k-points): 5 s on 4 vCPUs (AMD EPYC).", "Our DFT code, r²SCAN DFPT Γ-point phonons, permittivity and Born charges with their ground state (14 atoms, 72 k-points, further k-points of its own for the field's response): 20 s on 16 vCPUs (AMD EPYC).", "pydefect, finite-size charge corrections, 59 runs: 2 to 4 s each on 4 vCPUs (Intel Xeon), summing to 2.2 min.", "Its runs, timed or not, include those on the perfect crystal, and any on an element, but not those behind its hull of competing phases."]}}